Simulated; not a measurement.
{"material": "amorphous Sb₁₄Ga₈Se₇₈", "family": "chalcogenide glasses", "design": {"Ge": 0, "As": 0, "Sb": 14, "Si": 0, "Ga": 8, "chalcogens": {"Se": 100}}, "nominal_atomic_percent": {"Sb": 14, "Ga": 8, "Se": 78.0}, "method": "One small cell of this glass, which a learned potential quenched from the melt. r²SCAN-D3 in the DFT code relaxed the atoms without spin, in a cell whose volume the potential had set, and HSE06 was run on the result. A gap lies between a cell's highest filled and lowest empty levels at Γ. The gap without tail states leaves about four orbitals per hundred atoms out of each band. The formation energy is from the elements' crystals, with no correction. The quench is many orders of magnitude faster than any real melt's, and the glass has no hydrogen or pores, so a deposited film may be denser or lighter. This composition may crystallise or unmix when it is really melted. In tests r²SCAN-D3 lowered the potential's resting cells by 20 to 75 meV/atom, so the potential's structures are approximate. No glass with Sb and without Ge was compared with measurements. In such selenides this potential has given Sb four Se at 2.72 Å, where measured Ge–Ga–Sb–Se glasses have three at 2.58 Å, so this network may be its artefact.", "check_against_measurements": "None of these values has been checked against measurements.", "atoms_in_the_cell": {"Ga": 6, "Sb": 12, "Se": 64}, "shows_crystalline_order": false, "formation_energy_ev_per_atom": -0.106, "relaxation": {"converged": true, "steps": 15, "energy_change_ev": -2.976, "largest_force_left_ev_per_angstrom": 0.04}, "structure_from_the_learned_potential": {"cubic_cell_side_angstrom": 13.489, "positions_angstrom": {"Ga": [[0.658, 6.47, 9.43], [5.506, 3.564, 3.925], [7.273, 2.804, 0.715], [1.987, 4.058, 4.459], [5.138, 10.369, 3.555], [4.333, 6.94, 3.529]], "Sb": [[9.212, 3.405, 11.326], [13.081, 11.032, 13.042], [11.204, 6.375, 6.814], [3.528, 5.2, 10.621], [0.924, 5.176, 13.425], [1.082, 7.836, 2.464], [1.915, 11.44, 2.71], [10.259, 8.777, 11.224], [12.866, 1.951, 11.885], [9.031, 8.927, 5.453], [6.463, 1.352, 6.22], [12.002, 12.888, 9.316]], "Se": [[12.946, 1.806, 9.288], [9.917, 11.44, 3.036], [6.571, 7.9, 11.327], [4.951, 9.501, 11.923], [9.899, 1.438, 3.854], [10.798, 9.374, 7.411], [1.512, 0.479, 5.039], [11.797, 6.101, 9.45], [8.721, 6.007, 7.931], [0.141, 5.602, 3.993], [6.422, 6.284, 13.06], [11.367, 3.308, 4.173], [6.549, 12.818, 13.283], [1.371, 2.538, 6.222], [6.718, 7.186, 3.31], [6.252, 11.136, 5.594], [12.727, 7.08, 0.828], [5.075, 2.784, 8.272], [7.577, 3.436, 5.106], [4.324, 12.188, 2.22], [2.803, 3.458, 12.331], [7.728, 0.521, 1.448], [7.67, 12.808, 4.73], [8.976, 2.896, 8.76], [8.736, 6.194, 0.129], [4.568, 1.438, 4.478], [3.521, 1.143, 8.755], [4.048, 5.176, 5.203], [11.316, 9.789, 2.017], [0.73, 13.347, 1.294], [0.116, 3.227, 1.657], [1.782, 9.862, 0.557], [9.4, 10.182, 9.168], [8.114, 11.971, 11.683], [4.567, 13.353, 10.445], [9.213, 4.201, 1.306], [1.215, 12.302, 11.375], [0.405, 11.904, 7.795], [6.682, 9.192, 2.107], [1.851, 4.507, 8.797], [10.393, 1.209, 12.13], [12.716, 9.477, 10.95], [9.535, 10.614, 12.996], [6.818, 2.705, 11.836], [2.298, 2.86, 2.411], [10.38, 13.378, 7.312], [1.291, 8.325, 8.06], [13.089, 12.837, 5.821], [8.635, 0.573, 8.758], [3.261, 6.568, 1.423], [11.334, 13.35, 2.827], [12.829, 9.563, 3.793], [7.357, 7.615, 7.004], [12.407, 4.484, 11.913], [11.296, 3.716, 6.455], [2.332, 0.072, 13.024], [3.347, 8.953, 4.443], [3.426, 9.399, 10.11], [5.986, 11.999, 9.107], [5.383, 3.929, 1.612], [0.437, 6.997, 6.167], [4.508, 10.377, 8.234], [1.855, 7.064, 11.57], [10.131, 6.876, 4.38]]}}, "structure_relaxed_by_dft": {"cubic_cell_side_angstrom": 13.489, "positions_angstrom": {"Ga": [[0.7, 6.39, 9.329], [5.659, 3.58, 4.16], [7.194, 2.613, 0.885], [2.243, 4.015, 4.68], [5.063, 10.576, 3.286], [4.246, 7.056, 3.478]], "Sb": [[9.137, 3.426, 11.389], [12.897, 11.044, 12.878], [10.909, 6.329, 6.93], [3.496, 5.033, 10.797], [0.869, 5.38, 0.047], [0.909, 8.09, 2.521], [1.718, 11.823, 2.604], [10.41, 8.492, 10.955], [12.977, 2.14, 11.988], [8.389, 8.473, 5.188], [6.633, 1.304, 6.288], [12.009, 13.067, 9.388]], "Se": [[13.189, 1.88, 9.432], [9.775, 11.936, 2.439], [6.966, 7.411, 11.202], [5.484, 9.221, 11.707], [9.779, 1.76, 3.905], [10.449, 9.184, 7.036], [1.755, 0.348, 5.291], [11.808, 6.079, 9.441], [8.571, 6.166, 8.313], [0.334, 5.489, 4.155], [6.611, 6.074, 13.138], [11.5, 3.415, 4.453], [6.656, 12.496, 13.353], [1.626, 2.439, 6.401], [6.64, 7.376, 3.004], [6.216, 11.124, 5.391], [12.584, 7.158, 0.909], [5.35, 2.649, 8.272], [7.773, 3.449, 5.392], [4.124, 12.423, 2.088], [2.465, 3.379, 12.51], [7.422, 0.342, 1.652], [7.916, 12.677, 5.097], [8.832, 3.124, 8.796], [8.923, 5.766, 0.097], [4.779, 1.371, 4.537], [3.606, 1.217, 8.721], [4.237, 5.32, 5.23], [11.172, 10.073, 2.018], [0.748, 0.148, 0.945], [0.251, 3.678, 2.088], [1.542, 9.992, 0.649], [9.292, 9.822, 8.977], [8.377, 12.146, 11.796], [4.665, 13.326, 10.339], [9.149, 3.983, 1.616], [1.137, 12.032, 11.176], [0.099, 11.711, 7.809], [6.609, 9.431, 1.838], [2.069, 4.553, 8.722], [10.4, 1.393, 12.251], [12.847, 9.429, 10.825], [9.408, 10.236, 12.741], [6.787, 2.67, 12.005], [2.471, 3.022, 2.476], [10.596, 0.21, 7.271], [1.132, 8.176, 7.771], [13.206, 12.749, 5.741], [8.728, 0.773, 8.597], [3.098, 6.673, 1.35], [11.346, 0.192, 2.813], [12.423, 9.587, 3.906], [6.968, 7.16, 6.951], [12.283, 4.601, 12.127], [11.648, 3.763, 6.724], [2.31, 13.462, 12.67], [3.444, 9.15, 4.368], [3.811, 9.17, 10.133], [5.975, 11.93, 8.988], [5.435, 3.91, 1.825], [13.433, 7.361, 5.958], [4.615, 10.25, 8.141], [1.826, 7.0, 11.471], [9.943, 6.536, 4.487]]}}, "run_times": ["a learned potential's quench at 0.5 K/ps in LAMMPS, 4 melts to a run, 4 runs (400 atoms): 4,687 to 5,397 s each on 4 vCPUs (AMD EPYC, Intel Xeon).", "a learned potential's quench of 6 small cells in LAMMPS (81 atoms): 235 s on 4 vCPUs (AMD EPYC).", "r²SCAN-D3 relaxation, 6 runs (81 to 82 atoms): 291 to 817 s each on 16 vCPUs (Intel Xeon).", "r²SCAN-D3 single point, 6 runs (81 to 82 atoms): 10 to 23 s each on 16 vCPUs (Intel Xeon).", "HSE06 single point, 6 runs (81 to 82 atoms): 53 to 77 s each on 16 vCPUs (Intel Xeon)."]}